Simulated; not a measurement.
{"formula": "C13H12N2O4S2", "space_group": "P-1", "property": "electric field gradients and quadrupole couplings", "method": {"name": "r²SCAN+rVV10", "program": "dft", "known_error": "In our tests on 74 crystals, 83 quadrupole couplings of various elements lay typically 10% from the measured ones, and within 25% four times in five, though small ones can be far off."}, "notes": ["The gradients are for atoms at rest. Vzz is the tensor's principal value of largest size. A coupling is the size of eQVzz/h, for the isotope's tabulated quadrupole moment Q (Stone, IAEA, INDC(NDS)-0833, 2021). A site's number counts its element's sites in the structure's order.", "Our tests had no ²H, and no ¹⁴N in a molecule. Where water or a CH₃, NH₃ or NH₄ group turns, a measured coupling is an average, and can be far smaller."], "caution": "Some of these results are doubtful; see the notes after them.", "structure": {"cell": {"a": 7.822, "b": 9.981, "c": 10.546, "alpha": 75.89, "beta": 65.3, "gamma": 70.72}, "sites": [["C", "2i", -0.012, 0.0599, 0.226], ["C", "2i", 0.0313, 0.3195, 0.4483], ["C", "2i", 0.008, 0.8307, 0.1831], ["C", "2i", 0.0907, 0.0564, 0.7362], ["C", "2i", 0.1617, 0.0634, 0.1104], ["C", "2i", 0.1617, 0.6215, 0.0566], ["C", "2i", 0.182, 0.8336, 0.0648], ["C", "2i", 0.2594, 0.9513, 0.0295], ["C", "2i", 0.3672, 0.574, 0.7356], ["C", "2i", 0.3915, 0.9488, 0.3668], ["C", "2i", 0.4314, 0.4729, 0.8492], ["C", "2i", 0.4881, 0.3555, 0.3778], ["C", "2i", 0.4595, 0.7254, 0.4977], ["H", "2i", 0.0395, 0.5672, 0.5678], ["H", "2i", 0.087, 0.8497, 0.7143], ["H", "2i", 0.068, 0.2701, 0.3557], ["H", "2i", 0.0615, 0.7329, 0.4576], ["H", "2i", 0.2246, 0.0591, 0.6464], ["H", "2i", 0.2191, 0.156, 0.0837], ["H", "2i", 0.2437, 0.9495, 0.3842], ["H", "2i", 0.4018, 0.0556, 0.3637], ["H", "2i", 0.3939, 0.9524, 0.9396], ["H", "2i", 0.4921, 0.9033, 0.27], ["H", "2i", 0.5027, 0.3672, 0.8134], ["H", "2i", 0.4645, 0.4919, 0.1321], ["O", "2i", 0.2055, 0.3009, 0.4735], ["O", "2i", 0.2054, 0.5998, 0.7331], ["O", "2i", 0.4447, 0.8648, 0.4838], ["O", "2i", 0.432, 0.6694, 0.4212], ["N", "2i", 0.2642, 0.7144, 0.9953], ["N", "2i", 0.3266, 0.3708, 0.3644], ["S", "2i", 0.0509, 0.3282, 0.7968], ["S", "2i", 0.2285, 0.4515, 1.0095]], "relaxed_in": "r²SCAN+rVV10", "starting_structure": "a measured one from the Crystallography Open Database"}, "values": {"sites": {"C1": {"Vzz_1e21_V_per_m2": 2.72, "asymmetry": 0.02}, "C2": {"Vzz_1e21_V_per_m2": 5.08, "asymmetry": 0.04}, "C3": {"Vzz_1e21_V_per_m2": -2.47, "asymmetry": 0.13}, "C4": {"Vzz_1e21_V_per_m2": 2.44, "asymmetry": 0.3}, "C5": {"Vzz_1e21_V_per_m2": 2.73, "asymmetry": 0.09}, "C6": {"Vzz_1e21_V_per_m2": -1.57, "asymmetry": 0.07}, "C7": {"Vzz_1e21_V_per_m2": -2.19, "asymmetry": 0.52}, "C8": {"Vzz_1e21_V_per_m2": 2.48, "asymmetry": 0.3}, "C9": {"Vzz_1e21_V_per_m2": 4.62, "asymmetry": 0.15}, "C10": {"Vzz_1e21_V_per_m2": 5.13, "asymmetry": 0.06}, "C11": {"Vzz_1e21_V_per_m2": 2.68, "asymmetry": 0.44}, "C12": {"Vzz_1e21_V_per_m2": 1.37, "asymmetry": 0.96}, "C13": {"Vzz_1e21_V_per_m2": 3.09, "asymmetry": 0.98}, "H1": {"Vzz_1e21_V_per_m2": 2.75, "asymmetry": 0.09, "isotope": "2H", "quadrupole_coupling_size_MHz": 0.19, "highest_NQR_line_MHz": 0.147}, "H2": {"Vzz_1e21_V_per_m2": 2.88, "asymmetry": 0.07, "isotope": "2H", "quadrupole_coupling_size_MHz": 0.199, "highest_NQR_line_MHz": 0.152}, "H3": {"Vzz_1e21_V_per_m2": 2.77, "asymmetry": 0.09, "isotope": "2H", "quadrupole_coupling_size_MHz": 0.191, "highest_NQR_line_MHz": 0.148}, "H4": {"Vzz_1e21_V_per_m2": 2.78, "asymmetry": 0.09, "isotope": "2H", "quadrupole_coupling_size_MHz": 0.192, "highest_NQR_line_MHz": 0.148}, "H5": {"Vzz_1e21_V_per_m2": 2.88, "asymmetry": 0.06, "isotope": "2H", "quadrupole_coupling_size_MHz": 0.199, "highest_NQR_line_MHz": 0.152}, "H6": {"Vzz_1e21_V_per_m2": 2.89, "asymmetry": 0.07, "isotope": "2H", "quadrupole_coupling_size_MHz": 0.199, "highest_NQR_line_MHz": 0.153}, "H7": {"Vzz_1e21_V_per_m2": 2.73, "asymmetry": 0.09, "isotope": "2H", "quadrupole_coupling_size_MHz": 0.189, "highest_NQR_line_MHz": 0.146}, "H8": {"Vzz_1e21_V_per_m2": 2.77, "asymmetry": 0.09, "isotope": "2H", "quadrupole_coupling_size_MHz": 0.192, "highest_NQR_line_MHz": 0.148}, "H9": {"Vzz_1e21_V_per_m2": 2.93, "asymmetry": 0.06, "isotope": "2H", "quadrupole_coupling_size_MHz": 0.202, "highest_NQR_line_MHz": 0.155}, "H10": {"Vzz_1e21_V_per_m2": 2.75, "asymmetry": 0.1, "isotope": "2H", "quadrupole_coupling_size_MHz": 0.19, "highest_NQR_line_MHz": 0.147}, "H11": {"Vzz_1e21_V_per_m2": 2.7, "asymmetry": 0.05, "isotope": "2H", "quadrupole_coupling_size_MHz": 0.187, "highest_NQR_line_MHz": 0.142}, "H12": {"Vzz_1e21_V_per_m2": 2.72, "asymmetry": 0.06, "isotope": "2H", "quadrupole_coupling_size_MHz": 0.188, "highest_NQR_line_MHz": 0.144}, "O1": {"Vzz_1e21_V_per_m2": 19.5, "asymmetry": 0.7, "isotope": "17O", "quadrupole_coupling_size_MHz": 12.1, "highest_NQR_line_MHz": 3.36}, "O2": {"Vzz_1e21_V_per_m2": -17.7, "asymmetry": 0.31, "isotope": "17O", "quadrupole_coupling_size_MHz": 11.0, "highest_NQR_line_MHz": 3.23}, "O3": {"Vzz_1e21_V_per_m2": 15.3, "asymmetry": 0.36, "isotope": "17O", "quadrupole_coupling_size_MHz": 9.46, "highest_NQR_line_MHz": 2.77}, "O4": {"Vzz_1e21_V_per_m2": -14.7, "asymmetry": 0.08, "isotope": "17O", "quadrupole_coupling_size_MHz": 9.12, "highest_NQR_line_MHz": 2.73}, "N1": {"Vzz_1e21_V_per_m2": -7.36, "asymmetry": 0.25, "Vzz_axis": "at 55° to its shortest bond (to C)", "isotope": "14N", "quadrupole_coupling_size_MHz": 3.64, "highest_NQR_line_MHz": 2.96}, "N2": {"Vzz_1e21_V_per_m2": -12.4, "asymmetry": 0.25, "Vzz_axis": "at 37° to its shortest bond (to C)", "isotope": "14N", "quadrupole_coupling_size_MHz": 6.15, "highest_NQR_line_MHz": 5.0}, "S1": {"Vzz_1e21_V_per_m2": 17.5, "asymmetry": 0.82, "isotope": "33S", "quadrupole_coupling_size_MHz": 29.4, "highest_NQR_line_MHz": 16.3}, "S2": {"Vzz_1e21_V_per_m2": -23.6, "asymmetry": 0.83, "isotope": "33S", "quadrupole_coupling_size_MHz": 39.6, "highest_NQR_line_MHz": 22.0}}}, "ground_state": {"method": "r²SCAN+rVV10", "program": "dft", "energy_above_hull_meV_per_atom": 317, "magnetic_order": "none"}, "notes_on_the_results": {"notes": ["By Löwdin's projections, N1's p orbital along the axis of Vzz holds 1.57 electrons, and the two across it 1.18 each on average; N2's p orbital along the axis of Vzz holds 1.54 electrons, and the two across it 1.00 each on average. These counts move charge from anions to cations, so they compare only between sites with like neighbours, and to about 0.03 electron. In our tests such counts followed large changes of a gradient, but not always those of about 10%.", "Where the asymmetry is near 1, Vzz's sign and axis say little.", "The remaining notes are on the crystal's structure and ground state.", "Its volume ends 8% smaller than in the measured structure from which it began. The calculation leaves out thermal and zero-point expansion.", "In our tests on crystals of molecules, so narrow a gap in r²SCAN+rVV10 was typically 25 to 40% narrower than HSE06's, which may itself be too narrow."]}, "run_times": {"this_property": ["r²SCAN+rVV10 single point with electric field gradients (66 atoms, 60 k-points): 47 s on 16 vCPUs (Intel Xeon).", "r²SCAN+rVV10 single point (66 atoms, 60 k-points): 49 s on 16 vCPUs (Intel Xeon).", "Together these used 26 vCPU-minutes."]}}